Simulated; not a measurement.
{"formula": "BaSrCrO4", "space_group": "P2_1/m", "property": "orbital make-up of the electronic states", "method": {"name": "r²SCAN+U (U = 1 eV on Cr), with Löwdin's projections of the states", "program": "our DFT code", "known_error": "In our tests on eleven compounds of Cr to Ni, VASP's U, which acts on other orbitals than our DFT code's, gave the d states 1 to 9 points more of the valence edge, in one made the lowest empty state another band's, and moved the d states' centre up by up to 0.4 eV and the anion's p down by up to 0.6 in the five where those were compared, while another choice of orbitals often changes a share by 10 to 60% of itself."}, "notes": ["Our DFT code projects the states on free atoms' orbitals, made orthogonal by Löwdin's method, and our own script averages over energy, so counts and shares are approximate.", "A shell's centre is the mean energy of the middle 80% of its filled states, over all its element's atoms, and its marks are the means around their 10% and 90% points. Its count includes its share of the bonds, so a formally empty shell has one too.", "What a shell has below the lowest energy that is counted, as in the 2s bands of N, O and F, is left out, so its count can be short.", "Energies are from the valence-band top, and states are counted down to −12 eV, or −17 for Ba 5p. A shell may have gaps between its marks, so its centre is a mean and needn't be a level. Weight in a distant band can pull a mark far out, and the centre too.", "The U lowers the filled states of the shell that it acts on and raises the empty ones, so these figures depend on its size.", "The shares of the highest filled and the lowest empty state are means over any states that are degenerate with them. Those within 0.3 eV can differ, since a flatter band nearby can outweigh that state.", "The rest of the states lies in shells that aren't named, such as most elements' outer s, or in no orbital, as between the atoms. Most metals' empty p shells aren't projected on, so their neighbours' counts and shares take in part of that weight.", "The empty d shells of Ba and Sr are projected on for the shares, and not for the counts.", "The d shells of Ba and Sr are wide enough to take in part of the neighbours' states, so their weight in the filled states can be too high.", "These states are calculated without spin–orbit coupling, which would split Ba 5p.", "The remaining notes are on the crystal's structure and ground state.", "In our tests on oxides, the gap in r²SCAN with a U missed measured ones by 0.5 eV on average, and was about as often too wide as too narrow.", "r²SCAN+U can choose the wrong magnetic order, or give one to a crystal that really has none."], "caution": "The crystal's structure or ground state is in some doubt; see the notes after the results.", "values": {"filled_shells": {"Ba 5p": {"electrons_per_atom": 5.9, "centre_eV": -12.34, "lower_mark_eV": -12.5, "upper_mark_eV": -11.8}, "Cr 3d": {"electrons_per_atom": 4.0, "centre_eV": -3.61, "lower_mark_eV": -5.1, "upper_mark_eV": -0.1}, "O 2p": {"electrons_per_atom": 5.1, "centre_eV": -3.48, "lower_mark_eV": -4.6, "upper_mark_eV": -2.1}}, "shares_within_0.3_eV_of_the_valence_band_top_percent": {"Cr 3d": 50, "O 2p": 42, "Ba 5d": 2, "Sr 4d": 2, "the rest": 4}, "shares_within_0.3_eV_of_the_conduction_band_bottom_percent": {"Cr 3d": 55, "O 2p": 26, "Ba 5d": 6, "Sr 4d": 6, "the rest": 8}, "shares_of_the_highest_filled_state_percent": {"Cr 3d": 49, "O 2p": 44, "Ba 5d": 3, "Sr 4d": 1, "the rest": 3}, "shares_of_the_lowest_empty_state_percent": {"Cr 3d": 50, "O 2p": 19, "Ba 5d": 16, "Sr 4d": 6, "the rest": 8}}, "structure": {"cell": {"a": 5.899, "b": 5.859, "c": 7.255, "beta": 108.8}, "sites": [["Ba", "2e", 0.2108, 0.25, 0.4308], ["Sr", "2e", 0.3039, 0.25, 0.9613], ["Cr", "2e", 0.7498, 0.25, 0.8123], ["O", "2e", 0.9173, 0.25, 0.0597], ["O", "2e", 0.9351, 0.25, 0.6623], ["O", "4f", 0.4571, 0.5191, 0.2384]], "relaxed_in": "r²SCAN+U (U = 1 eV on Cr)", "starting_structure": "a calculated one from the Alexandria database"}, "ground_state": {"method": "r²SCAN+U", "program": "our DFT code", "energy_above_hull_meV_per_atom": 49, "magnetic_order": "antiferromagnetic", "kind_of_order_is_decided_in_this_method": false}, "notes_on_the_results": {"notes": ["The highest energy at which Ba 5p holds most of the states is −12.15 eV, and the next band begins 6.80 eV above that.", "The remaining notes are on the crystal's structure and ground state.", "The magnetic order is undecided, since the lowest states are too close to rank with confidence.", "The gap depends on the order: in r²SCAN+U and on the same k-points, another state, with a net moment of 2.0 μB per formula unit, has a gap that is 0.19 eV narrower.", "The electrons with a U may settle in several states, and this is the lowest that a search found in this cell."]}, "run_times": {"this_property": ["Our DFT code, r²SCAN+U single point with density of states, 2 runs (28 atoms, 4×4×4 k-mesh, 392-point k-mesh for the density of states, spin-polarised): 3.1 to 3.3 min each on 16 vCPUs (AMD EPYC).", "Of these, the runs added for the analysis of the shells (methods run: r²SCAN+U) used 53 vCPU-minutes.", "Of these, the runs added for the analysis of the band edges (methods run: r²SCAN+U) used 49 vCPU-minutes.", "A calculation may also rest on runs that weren't added for it."]}}